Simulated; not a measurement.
{"formula": "ScZr", "space_group": "C2/m", "property": "plasma frequency and Fermi velocity", "method": {"name": "r²SCAN", "program": "Our DFT code and BoltzTraP2 26.3.1", "known_error": "In our tests on 28 metals, its plasma frequencies missed the measured ones by 13% in the median and were mostly too high, most of all in the magnets Fe and FeSn, at 1.7 and 2.6 times the measured."}, "notes": ["BoltzTraP2 interpolated the bands from 614 irreducible k-points. The sums over the Fermi surface are at 300 K, without spin–orbit coupling. The plasma frequency is Drude's, unscreened. All electrons are taken to have one mean free path λ, which isn't calculated. Correlations that make electrons heavier are left out."], "structure": {"cell": {"a": 11.628, "b": 3.27, "c": 5.721, "beta": 118.6}, "sites": [["Sc", "4i", 0.1245, 0, 0.4626], ["Zr", "4i", 0.376, 0, 0.0458]], "relaxed_in": "r²SCAN", "starting_structure": "a calculated one from the Open Quantum Materials Database"}, "values": {"plasma_frequency_eV": 3.01, "rms_fermi_velocity_1e5_m_per_s": 2.59, "resistivity_times_mean_free_path_1e-16_ohm_m2": 15.8, "lowest_plasma_frequency_eV": 2.63, "highest_plasma_frequency_eV": 3.33, "resistivity_times_mean_free_path_along_best_axis_1e-16_ohm_m2": 13.4, "resistivity_times_mean_free_path_along_worst_axis_1e-16_ohm_m2": 19.9}, "ground_state": {"method": "r²SCAN", "program": "our DFT code", "energy_above_hull_meV_per_atom": 14, "magnetic_order": "none"}, "notes_on_the_results": {"notes": ["The plasma frequency is 3.33 eV along b, 3.02 at 25° from [101] and 2.63 at 16° from [10−1], with a root mean square of 3.01. On their own k-mesh, these sums have 1.23 states per eV and atom at the Fermi level.", "The resistivity times λ is 13.4 × 10⁻¹⁶ Ω m² along b, 15.4 at 25° from the normal to the ab plane and 19.9 at 6° from [10−1], with a harmonic mean of 15.8.", "The remaining notes are on the crystal's structure and ground state.", "An estimate puts this formula's other structure higher. It rests on a stored DFT result in VASP's r²SCAN, shifted by a fit to the scale of our DFT code's r²SCAN. Only the shift depends on a structure that a learned potential relaxed."]}, "run_times": {"this_property": ["Our DFT code, r²SCAN single point with band energies, 2 runs (4 atoms, 480 k-points): 10 s (bands at 214 k-points) and 21 s (bands at 320 k-points) on 4 vCPUs (AMD EPYC).", "Our DFT code, r²SCAN single point with band energies (4 atoms, 480 k-points, bands at 614 k-points): 7 s on 16 vCPUs (AMD EPYC).", "BoltzTraP2, band interpolation and Boltzmann transport, 2 runs (4 atoms, 6 bands): 5 s (214 irreducible k-points) and 6 s (614 irreducible k-points) on 4 vCPUs (AMD EPYC).", "Together these used 4.7 vCPU-minutes."]}}